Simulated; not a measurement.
{"formula": "NbV3Mn4", "space_group": "Pmmm", "property": "optical response and colour of a metal", "method": {"name": "r²SCAN", "program": "dft", "known_error": "In our tests on 21 metals, its reflectance near 633 nm missed the measured one by 4 percentage points in the median, but by 19 to 28 in copper, TiN and AuAl₂, and in an earlier test by 38 in VN."}, "notes": ["The spectrum is that of independent particles, without local fields or spin–orbit coupling. The free electrons' damping isn't calculated, but taken as 0.1 eV. The transitions between bands are smeared by 0.1 eV, and their lifetimes, which would smooth peaks and dips, are left out.", "A reflectance is a flat surface's at normal incidence, and the colour is that of its mirror reflection in daylight. They and ε are means over polarisations. The film is free-standing and has that mean ε, and the sunlight is AM1.5G. The sphere is far smaller than the wavelength, and a value for a range is a mean over photon energy. The dip is the lowest clear local minimum from 390 to 750 nm, and its place is only rough.", "These are the figures of the magnetic order that is given, and can change much with that order. The plasma energy and colour can be far off if the moments are false.", "The lowest plasmon is taken as the first energy at which ε₁ rises through zero with an ε₂ under 2, or under 5 if that zero is sharp. The strongest peak of energy loss can lie far higher. Over 8 eV ε₁ often grazes zero, so the plasmon can be many eV wide, and another zero could have counted. Its energy hasn't been tested against measurement.", "The remaining notes are on the crystal's structure and ground state.", "r²SCAN can give a metal moments that are too large, or that the real one lacks, and can choose the wrong order.", "r²SCAN's large moments on V made several metals' volumes over 5% too large in our tests."], "values": {"unscreened_plasma_energy_of_free_electrons_eV": 4.77, "least_unscreened_plasma_energy_over_polarisations_eV": 4.4, "polarisation_of_plasmon_and_onset": "along a", "lowest_plasmon_eV": 11.22, "interband_onset_eV": null, "reflectance_percent": {"450 nm": 50, "550 nm": 47, "633 nm": 49, "650 nm": 49}, "permittivity_at_633_nm": {"ε1": 6.7, "ε2": 19}, "dip_in_reflectance": {"wavelength_nm": 530, "reflectance_percent": 47}, "interband_ε2": {"0.5 eV": 52, "0.75 eV": 34, "1 eV": 26, "1.25 eV": 18, "1.5 eV": 18, "2 eV": 19, "3 eV": 23, "5 eV": 10}, "colour_CIELAB": {"L*": 75, "a*": 2, "b*": -2, "C*": 3}, "sunlight_absorbed_by_an_opaque_piece_percent": 45, "daylight_through_a_10_nm_film_percent": 24, "width_of_hyperbolic_range_eV": 0.0, "absorption_of_a_small_sphere_in_water_um2_per_um3": {"400 to 700 nm": 10, "700 to 1350 nm": 6.5}, "mean_interband_ε2_from_800_to_2500_nm": 27}, "structure": {"cell": {"a": 3.013, "b": 4.271, "c": 8.6}, "sites": [["Nb", "1a", 0, 0, 0], ["V", "1c", 0, 0, 0.5], ["V", "2r", 0, 0.5, 0.2531], ["Mn", "1f", 0.5, 0.5, 0], ["Mn", "1h", 0.5, 0.5, 0.5], ["Mn", "2s", 0.5, 0, 0.2589]], "relaxed_in": "r²SCAN", "starting_structure": "a calculated one from the Alexandria database"}, "ground_state": {"method": "r²SCAN", "program": "dft", "energy_above_hull_meV_per_atom": 47, "magnetic_order": "ferrimagnetic"}, "notes_on_the_results": {"notes": ["The free electrons' plasma energy is 4.77 eV (5.0 along a, 4.9 along b and 4.4 along c). The plasmon is given for light polarised along a, where the crystal conducts best. That polarisation's ε₁ first rises through zero at 1.35 eV, but with an ε₂ of 18 that is too damped to count as a plasmon. The lowest zero that is sharp, or has little loss, is the plasmon at 11.22 eV.", "Up to 8 eV, the mean ε₂ of the transitions between bands has local peaks of 23 at 3.3 eV and 4.2 at 7.4 eV. For light polarised along a, the ε₂ of the transitions between bands is already over 1 at 0.3 eV, the lowest energy that is looked at, so no onset is given. A clear window, in which it stays under 1 just above the plasmon, is looked for only where the plasmon lies under 5 eV.", "The absorption of a small sphere of it in water has no strong, clear peak between 0.5 and 5 eV, but rises to 45 μm² per μm³ by 5 eV. The sphere's plasmon needs ε₁ near −3.5 and a small ε₂.", "From 3.44 eV to 3.64 eV, ε₁ is negative for one polarisation and positive for another. But to count as hyperbolic it has to be larger in size than ε₂ in both, and no such range is 0.05 eV wide. Within that stretch it comes nearest at 3.52 eV, where ε is −2.1 + 23i along a, 0.69 + 22i along b and 2.1 + 23i along c."]}, "run_times": {"this_property": ["r²SCAN single point with independent-particle optics (8 atoms, 800 k-points, 400-point k-mesh for the optics, 135 bands, k·p interpolation between the k-points, spin-polarised): 66 s on 16 vCPUs (AMD EPYC)."]}}